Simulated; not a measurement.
{"formula": "Ba2YTaO6", "space_group": "Fm-3m", "property": "lattice thermal conductivity", "of": {"temperature_K": 300}, "method": {"name": "harmonic phonons by finite displacements in r²SCAN", "program": "Our DFT code for the forces and phonopy 4.13 for the interpolation, with our own scripts for the force constants and sums", "known_error": "In our tests of r²SCAN, 11 of 136 crystals with a measured structure had an imaginary mode, and in 7 crystals whose lowest mode was at 20i to 73i cm⁻¹, VASP's lay within 9 cm⁻¹ of it."}, "notes": ["The values leave out spin–orbit coupling.", "The remaining notes are on the crystal's structure and ground state.", "In a wide-gap oxide of Ti, V, Nb, Ta, Mo or W, the gap in r²SCAN is typically 0 to 15% below the measured edge of absorption, by our tests."], "caution": "Some of these results are doubtful; see the notes after them.", "values": {"conductivity_W_per_m_K": null}, "structure": {"cell": {"a": 8.458}, "sites": [["Ba", "8c", 0.25, 0.25, 0.25], ["Y", "4a", 0, 0, 0], ["Ta", "4b", 0.5, 0.5, 0.5], ["O", "24e", 0.2643, 0, 0]], "relaxed_in": "r²SCAN", "starting_structure": "a calculated one from the Materials Project"}, "ground_state": {"method": "r²SCAN", "program": "our DFT code", "energy_above_hull_meV_per_atom": 0, "magnetic_order": "none"}, "notes_on_the_results": {"notes": ["No conductivity was calculated, since the Boltzmann equation needs every phonon to be real.", "There are imaginary modes at 2 of the 8 wavevectors that were calculated. The lowest calculated mode is 74i cm⁻¹ at Γ. It has 100% of its kinetic energy on O. O moves furthest. So the crystal would distort at 0 K, unless zero-point motion prevents it. Heat can make such a structure stable, which harmonic phonons can't show."]}, "run_times": {"this_property": ["Our DFT code, r²SCAN single point, 13 runs: from 8 s (10 atoms, 4×4×4 k-mesh) to 24 s (20 atoms, 32 k-points) on 4 vCPUs (AMD EPYC), summing to 4.0 min.", "Our DFT code, r²SCAN single point, 25 runs (40 atoms, 16 k-points): 10 to 19 s each on 16 vCPUs (AMD EPYC), summing to 6.7 min.", "Our DFT code, r²SCAN DFPT permittivity and Born charges with their ground state (10 atoms, 4×4×4 k-mesh, further k-points of its own for the field's response): 17 s on 4 vCPUs (AMD EPYC).", "phonopy, phonon spectrum and thermal properties from given force constants (10 atoms): 2 s on 4 vCPUs (Intel Xeon).", "phonopy, phonon density of states from given force constants (10 atoms): 3 s on 4 vCPUs (Intel Xeon).", "Together these used 2.1 vCPU-hours."]}}